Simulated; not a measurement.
{"formula": "C10H14CdN4O4", "space_group": "P-1", "property": "Seebeck coefficient against doping and temperature", "of": {"carriers": "holes"}, "method": {"name": "Boltzmann equation at a constant relaxation time, on r²SCAN's bands with spin–orbit coupling and without rVV10", "program": "The DFT code and BoltzTraP2 26.3.1", "known_error": "In our only tests with gaps over 1 eV in r²SCAN, on three oxides and TiCoSb, whose gaps reach 2.2 eV, it fell short of all 14 measured coefficients, typically by a third. Our checks add no k-points between the lines that a note describes, so a value can occasionally be off by several times what they show, above all where many bands cross near an edge, as in a supercell."}, "notes": ["Each mass is that of one parabolic band with as many holes and the same conductivity or Seebeck coefficient.", "While one sign of carrier conducts, the coefficient depends on how the relaxation time changes with energy, and not on its length. The second set of values has scattering in proportion to the density of states, which in doped crystals missed measurements by more, nearly always falling short, and sometimes had the wrong sign.", "The highest power factor is sought among the dopings of 10¹⁷ to 10²¹ per cm³ that give the coefficient the carriers' own sign, and leave the Fermi level within 0.5 eV of the gap.", "Doping only moves the Fermi level in the static crystal's bands, which is crude at 10²¹ per cm³. Phonon drag and polarons are left out, and whether the crystal can be so doped or so heated isn't calculated.", "The remaining notes are on the crystal's structure and ground state.", "The gap in r²SCAN+rVV10 is typically 20 to 30% too narrow, by our tests."], "caution": "Some of these results are doubtful; see the notes after them.", "structure": {"cell": {"a": 5.13, "b": 7.584, "c": 8.948, "alpha": 67.68, "beta": 89.49, "gamma": 73.84}, "sites": [["Cd", "1a", 0, 0, 0], ["C", "2i", -0.0058, 0.6474, 0.6953], ["C", "2i", 0.0896, 0.7784, 0.7394], ["C", "2i", 0.2041, 0.3964, 0.2026], ["C", "2i", 0.4417, 0.7821, 0.3828], ["C", "2i", 0.4262, 0.1933, 0.7724], ["O", "2i", 0.1981, 0.1615, 0.7783], ["O", "2i", 0.4507, 0.7899, 0.1129], ["N", "2i", 0.041, 0.1883, 0.1397], ["N", "2i", 0.2195, 0.2948, 0.1069], ["H", "2i", 0.058, 0.5924, 0.6022], ["H", "2i", 0.2404, 0.8531, 0.6898], ["H", "2i", 0.2346, 0.7749, 0.3703], ["H", "2i", 0.328, 0.4944, 0.19], ["H", "2i", 0.3488, 0.2807, 0.0192], ["H", "2i", 0.4406, 0.9055, 0.4175], ["H", "2i", 0.4333, 0.354, 0.5199]], "relaxed_in": "r²SCAN+rVV10", "starting_structure": "a measured one from the Crystallography Open Database"}, "values": {"net_doping_per_cm3": [1e+18, 1e+19, 1e+20, 1e+21], "seebeck_coefficient_microvolt_per_K": {"300 K": [713, 515, 315, 102], "600 K": [740, 542, 342, 134], "900 K": [764, 565, 366, 164]}, "seebeck_coefficient_with_scattering_by_density_of_states_microvolt_per_K": {"300 K": [740, 542, 341, 119], "600 K": [745, 546, 346, 130], "900 K": [756, 558, 358, 150]}, "seebeck_coefficient_by_axis_microvolt_per_K": {"best conducting": {"300 K": [712, 514, 314, 100], "600 K": [733, 535, 335, 124], "900 K": [753, 554, 355, 150]}, "second": {"300 K": [767, 569, 376, 256], "600 K": [945, 747, 546, 323], "900 K": [907, 709, 509, 295]}, "third": {"300 K": [877, 680, 489, 329], "600 K": [867, 669, 470, 262], "900 K": [872, 673, 474, 267]}}, "conductivity_over_relaxation_time_1e18_per_ohm_m_s": {"300 K": [0.0057, 0.057, 0.57, 5.3], "600 K": [0.0047, 0.047, 0.47, 4.2], "900 K": [0.0036, 0.035, 0.35, 3.1]}, "conductivity_over_relaxation_time_by_axis_1e18_per_ohm_m_s": {"best conducting": {"300 K": [0.017, 0.17, 1.7, 16], "600 K": [0.014, 0.14, 1.3, 12], "900 K": [0.0098, 0.098, 0.97, 8.3]}, "second": {"300 K": [9.1e-05, 0.00091, 0.009, 0.11], "600 K": [0.00034, 0.0034, 0.035, 0.49], "900 K": [0.00058, 0.0058, 0.059, 0.69]}, "third": {"300 K": [6.9e-05, 0.00069, 0.007, 0.095], "600 K": [0.00017, 0.0018, 0.018, 0.22], "900 K": [0.00023, 0.0023, 0.023, 0.26]}}, "fermi_level_below_the_valence_band_top_eV": {"300 K": [-0.17, -0.11, -0.05, 0.03], "600 K": [-0.37, -0.25, -0.13, 0.01], "900 K": [-0.59, -0.41, -0.23, -0.04]}, "conductivity_mass_in_electron_masses": {"300 K": [4.9, 4.9, 5.0, 5.3], "600 K": [6.0, 6.0, 6.1, 6.8], "900 K": [7.9, 7.9, 8.0, 9.1]}, "seebeck_mass_in_electron_masses": {"300 K": [5.5, 5.5, 5.3, 3.7], "600 K": [3.4, 3.4, 3.3, 2.6], "900 K": [2.7, 2.7, 2.7, 2.3]}, "highest_power_factor_over_relaxation_time_1e10_W_per_m_K2_s": {"300 K": 8.1, "600 K": 8.8, "900 K": 8.7}, "doping_at_that_power_factor_per_cm3": {"300 K": 4e+20, "600 K": 5e+20, "900 K": 7e+20}, "seebeck_coefficient_at_that_power_factor_microvolt_per_K": {"300 K": 191, "600 K": 195, "900 K": 198}, "gap_of_these_bands_eV": 4.87}, "ground_state": {"method": "r²SCAN+rVV10", "program": "dft", "energy_above_hull_meV_per_atom": 172, "magnetic_order": "none"}, "notes_on_the_results": {"notes": ["The bands have a gap of 4.87 eV, against a gap of 4.88 eV without spin–orbit coupling.", "Within 0.3 eV of their top, the valence bands have maxima at the zone-boundary point k = (0.5, 0.5, 0) (one valley). Here k is in the reciprocal axes of the conventional cell. Valleys with a barrier of under 15 meV between them count as one. Where two bands cross, the interpolation can make the crossing look like a valley.", "The sums count the calculated bands' states within 1.2 eV of the band edges, with BoltzTraP2's limit on the Fermi function's argument (fd._FD_XMAX) set to 60. For the second set, our script finds the mean squared velocity at each energy in bins of 0.005 meV, on up to eight randomly shifted k-meshes.", "BoltzTraP2 interpolated the bands from 1,444 k-points that symmetry leaves distinct, and misses further points near the edges by about 1 meV. The crystal's lattice planes lie up to 8.2 Å apart, so each k-point near a band edge was put on a line of 16 across the zone, at right angles to those planes. As a check, the sums were repeated with lines of half as many, and with a Fourier series that is smoother from one line to the next, each time with other random shifts. That changes the given tables of Seebeck coefficients and conductivities by 2% or less, with a coefficient's size taken as at least 86 μV/K and at most 500.", "The values without an axis are for grains of all orientations side by side. In so low a symmetry the axes are the conductivity's principal ones, which are found anew at each doping and temperature. It can conduct under 5% as well along the second and along the third as it does at best, so the coefficient there is of little use.", "The remaining notes are on the crystal's structure and ground state.", "Its volume ends 8% smaller than in the measured structure from which it began. The calculation leaves out thermal and zero-point expansion."]}, "run_times": {"this_property": ["r²SCAN single point, 2 runs (33 atoms): 5 s (36 k-points) and 12 s (140 k-points) on 16 vCPUs (AMD EPYC).", "r²SCAN single point with band energies, 3 runs (33 atoms, 36 k-points): from 9 s (bands at 15 k-points) to 17 s (bands at 46 k-points) on 16 vCPUs (AMD EPYC), summing to 39 s.", "r²SCAN+SOC single point with band energies, 2 runs (33 atoms, 36 k-points): 93 s (bands at 71 k-points) and 1.9 min (bands at 250 k-points) on 16 vCPUs (Intel Xeon).", "r²SCAN+SOC single point with band energies, 5 runs (33 atoms, 36 k-points): from 2.3 min to 3.4 min (both of those: bands at 234 k-points) on 16 vCPUs (Intel Xeon), summing to 13 min.", "BoltzTraP2, band interpolation and Boltzmann transport, 3 runs (33 atoms, 15 bands): from 42 s (724 irreducible k-points) to 67 s (1,444 irreducible k-points) on 4 vCPUs (AMD EPYC), summing to 2.8 min.", "BoltzTraP2, band interpolation and search for valleys (33 atoms, 15 bands, 281 irreducible k-points): 2 s on 4 vCPUs (Intel Xeon).", "Together these used 4.8 vCPU-hours."]}}